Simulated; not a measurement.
{"formula": "SrIn(PO4)2", "space_group": "C2/m", "property": "Bader charges", "method": {"name": "r²SCAN, with Bader's analysis of the density", "program": "our DFT code", "known_error": "In our tests on over 100 crystals, our DFT code's and VASP's mean charges of an element differed by 0.01 e in the median, and by about 0.3 e at most, in perchlorates, where our DFT code's match a calculation with all the electrons."}, "notes": ["Sites are numbered by element in the order of the structure's list, and are given only where an element's atoms differ by 0.05 e or more.", "A Bader charge is not an oxidation state: in a salt it's usually smaller, and in an alloy it also counts how the atoms share the space.", "Our own script averages the atoms' charges, and gives any maximum of the density on a bond between two like atoms of a non-metal or metalloid to those atoms.", "Electrons between the atoms, as in an electride, count as an atom's unless the density has a maximum there.", "The remaining notes are on the crystal's structure and ground state.", "r²SCAN can give a metal moments that are too large, or that the real one lacks, and can choose the wrong order."], "caution": "The crystal's structure or ground state is in some doubt; see the notes after the results.", "values": {"mean_charges_e": {"Sr": 1.73, "In": 2.13, "P": 3.88, "O": -1.45}, "charges_of_unlike_sites_e": {"O1": -1.4, "O2": -1.46, "O3": -1.47}, "mean_basin_volumes_Å3": {"Sr": 17.7, "In": 11.2, "P": 2.8, "O": 16.1}}, "structure": {"cell": {"a": 8.178, "b": 5.336, "c": 7.594, "beta": 92.59}, "sites": [["Sr", "2a", 0, 0, 0], ["In", "2c", 0, 0, 0.5], ["P", "4i", 0.3716, 0, 0.7227], ["O", "4i", 0.2549, 0, 0.5586], ["O", "4i", 0.2928, 0, 0.901], ["O", "8j", 0.0216, 0.262, 0.2858]], "relaxed_in": "r²SCAN", "starting_structure": "a calculated one from the Alexandria database"}, "ground_state": {"method": "r²SCAN", "program": "our DFT code", "energy_above_hull_meV_per_atom": 101, "magnetic_order": "ferromagnetic", "kind_of_order_is_decided_in_this_method": false}, "notes_on_the_results": {"notes": ["The remaining notes are on the crystal's structure and ground state.", "The magnetic order is undecided, since a rougher run with opposed spins, which are slight within the atomic spheres, ended near or below parallel spins and wasn't followed up.", "The ground state's Fermi level lies about 0.4 eV below a gap of about 4.7 eV, with 1 hole between them for every 12 atoms. The crystal's carriers and moments are those of holes in its anions' p bands. A functional without exact exchange spreads such holes too far, and so can a hybrid on the same symmetric structure. A real crystal would probably trap them, on single anions or in bonds between two, and not be a magnetic metal."]}, "run_times": {"this_property": ["Our DFT code, r²SCAN single point with Bader charges (12 atoms, 576 k-points, spin-polarised): 40 s on 16 vCPUs (AMD EPYC)."]}}